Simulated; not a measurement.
{"title": "Selective deposition: HfCl₄ [hafnium tetrachloride] on a layer of the inhibitor AcOH [acetic acid] on bare W(110)", "layer": {"each_molecule_binds_by": "AcOH → C₂H₃O₂* + ½ H₂", "molecules_in_the_full_cell": 11, "molecules_per_nm2": 7.4, "note": "The layer is taken as given here, whether or not it would form and last at a process's temperature."}, "notation": "A star marks what is bound to the surface, and an inhibitor's group is written as its formula in square brackets.", "series": [{"series": "Selective deposition: HfCl₄ [hafnium tetrachloride] on a layer of AcOH [acetic acid] on each surface", "what_changes": "the surface"}, {"series": "Selective deposition: each precursor on a layer of AcOH [acetic acid] on bare W(110)", "what_changes": "the precursor"}, {"series": "Selective deposition: HfCl₄ [hafnium tetrachloride] on a layer of each inhibitor on bare W(110)", "what_changes": "the inhibitor"}], "method": {"slab": "The slab was cut from the bulk crystal, with 4 atomic layers. The lowest 2 are held at the bulk's places. Its pattern was then repeated in a wider cell. Learned potentials proposed the layer's packing. For this record DFT relaxed all but the 42 held atoms of the slab's 161 (W₈₄C₂₂H₃₃O₂₂), in a periodic cell of 12.94 by 12.94 Å at 118° (1.48 nm²) that is 30 Å high. Those atoms and that height are the full layer's.", "dft": "Plane-wave PAW DFT, with a cutoff of 540 eV (around which the plane waves fade out), a 2×2 mesh of k-points shifted from Γ by 0.5 and 0.5 of a step, Gaussian smearing of 0.2 eV and a dipole correction. Each gas is one molecule in a box, at the same cutoff. Structures were converged on r²SCAN+rVV10's own forces, to 0.05 eV/Å, or at worst 0.1, unless a doubt says otherwise, by our optimiser, in which a learned potential only chooses the next point. Each energy is then a single point with a search for lower electronic states, magnetic ones included. The values in optB88-vdW and rev-vdW-DF2 are such single points on r²SCAN+rVV10's structures, and not those methods' own minima or saddles.", "search": "The structures were proposed by the potential PET-MAD (PET-MAD-S 1.6, learned from r²SCAN without spin), with D3(BJ) added. For binding, the whole precursor was dropped on the layer from up to 32 starts, and the lowest were briefly annealed with the layer. A reaction's own start counts as bound too, unless the potential's way in to it has a hump that would hinder it. A lower start behind such a hump is noted, or listed as a reaction if it binds by over 1.8 eV. Each search's energies count from the lowest, in DFT, of a few forms of the layer alone, among them any lower one that it had itself made. These reactions were searched, unless a note says otherwise: the sort that is fastest on the clean face and up to two others, at the roomiest places that the layer leaves, and the likeliest of a few sorts of attack on the inhibitor. For each, the precursor was lowered into the layer from up to 32 starts, held with its bonds half made, and annealed. The lowest structures were climbed to saddles, or scanned along those bonds. Where the top was low, the precursor was also drawn back out by stages, to look for a higher point on its way in. DFT then converged the best path's top and its products, but didn't follow the path between them. A saddle has a negative curvature in DFT along the reacting bonds, and may have soft unstable motions besides. Where none was reached, the top is a structure that springs held, without the springs' energy, which can lie above or below the true saddle. Where the way in has a top too, the values are for the one whose free energy at 500 K is estimated to be higher, and each rate takes whichever is higher by its own method and temperature. A second learned potential also annealed some of the best structures, and its structure is used where DFT found that clearly lower. A lower pose or path, or another reaction altogether, may exist.", "states": "All of these are r²SCAN+rVV10's, unless a key names another method. An atom's number is its place in the cell, and a bonded neighbour is any atom within about 1.3 times the sum of the covalent radii, which at a saddle can be a mere contact. Energies count from the surface before the step, with any arriving gas far away. The dipole is the whole cell's, and is positive where its positive end is on top. The room above a site is the mean distance to the inhibitors' nearest heavy atom from points 1.5, 3 and 4.5 Å above it, each counted up to 6 Å. Positions are those of the precursor and the atoms that hold it, with the vacuum along +z.", "rates": "Rates are by transition-state theory, from each named method's energies on r²SCAN+rVV10's structures, with a value for each temperature. The spread is the range of the methods' logarithms. rev-vdW-DF2 and optB88-vdW are close kin, so their agreement shows little. Gases are ideal, with their translation, rigid rotation, symmetry number and spin. Vibrations from the clean face are r²SCAN+rVV10's harmonic ones for the same sort of state without the inhibitor, so they leave out any entropy that crowding takes. Estimated vibrations come from a rule of ours, which turns a gas's rigid motions into soft vibrations and is fitted to calculated ones, so their prefactors are only typical ones. On 919 calculated states, most of them outside that fit, it misses the free energy's thermal part by 12% on average (about 13-fold in a rate at 280 °C), and by far more with bulky ligands, so it's shifted to match a like calculated state where there is one. Every site is taken to cover 0.2 nm², to match the calculated one, to ignore its neighbours and to trap each molecule that strikes it while it's empty. Desorption follows from that by detailed balance. “At once” marks a constant over kT/h, about 10¹³ s⁻¹, where this theory fails and no spread is given. A reaction's rate is how fast an unreacted site is converted for good, if that were its only reaction. A product can fall back until its by-product leaves, or until a further step uses it up, which is assumed to take a second. Only the time that a site spends unreacted is counted, so a rate can exceed that step's. The rate includes the wait for a molecule, so it can't exceed the collisions, and methods that all reach that limit may still differ on the barrier. Tunnelling, other conformers and a weakly bound molecule's free gliding are left out, so the spread isn't the whole error. These are single steps on an ideal face, and not rates of growth."}, "known_errors": ["This method's transition states missed our check against measurements: r²SCAN+rVV10 put 18 of 19, mostly of small molecules on silicon and metals, lower against the gas than experiments do, and was off by 0.38 eV on average (76% of their mean size, or 3.7 decades in a rate at 250 °C), and rev-vdW-DF2 by 0.30 eV (59%). A second check judged r²SCAN+rVV10's mean errors by pass marks that we fixed beforehand. Its measurements are mostly of small molecules, and its desorptions mostly of weakly bound ones, near 200 K. The 55 free-energy barriers to desorption from metals were 22% off, mostly too high, which passes, but is no better than guessing one value for all (rev-vdW-DF2 was 30% off, mostly too low, and misses). Without Au and Ag r²SCAN+rVV10's error is 32%, which would miss. The 31 on bare oxides and graphite were 18% off, which passes (rev-vdW-DF2 was 29% off, and misses). The 20 prefactors of desorption were 1.5 decades off, mostly too high, which only just passes, but is no better than guessing one value for all. The 16 free-energy barriers to a first reaction on metals were 26% off, mostly too low, which misses (rev-vdW-DF2 was 26% off, mostly too low, and misses). The 14 free-energy barriers to a layer's decomposition on metals were 51% off, mostly too high, which misses, and is no better than guessing one value for all (rev-vdW-DF2 was 50% off, and misses). The worst was four times too high, in a perfect layer that left its fragments no free site, and 3 more layers gave no value. The 10 chances that a precursor reacts at a collision were 4.2 decades off, too high in 8, which misses, and is no better than guessing one value for all (rev-vdW-DF2 was 4.0 decades off, too high in 8, and misses). About half of those references are our estimates from the dose that saturates a face, whereas the calculation is for its best site. The 12 chances that H₂ or CH₄ reacts at a collision with a metal were 1.6 decades off, too high in 12, which passes (rev-vdW-DF2 was 1.0 decades off, too high in 10, and passes). The 43 full layers' densities were 27% off, which misses. On metals the outcome was right for 42 of 43 molecules that react on heating, and 18 of 27 that leave whole, which misses. Another 5 of its slowest cases hadn't ended. No rate was checked for a precursor of Mo, Ru or Hf, on a native oxide, or for any precursor on a layer.", "The layer is one packing in a small periodic cell, on an ideal slab, and a missing molecule repeats in every cell. A real layer has a range of gaps, and boundaries and dirt, and can spread aside to make room. A co-reactant can also change it, as by hydrolysing a silane's remaining ligands. So these numbers don't say whether a real film grows. No barrier in a layer has been checked against a measurement.", "Forty cases on layers were searched again, from another seed and with twice the effort. In r²SCAN+rVV10, 76 bound states moved by 0.06 eV on average (5% of the binding), and three were lower by 0.2 to 0.9 eV. 126 reactions' tops moved by 0.15 eV (13% of their mean distance from the gas's level): 12 were lower by 0.2 to 1.3 eV, and 14 higher by 0.2 to 1.0. So the fastest rate at 250 °C moved over a hundredfold on 17 of 75 faces. Both searches share their potentials and their rules for sites, and can miss the same path.", "Outside the rates, energies are electronic ones, extrapolated to no smearing, with no zero-point, thermal or entropy terms and no spin–orbit coupling. They hold for this slab and coverage, and the slab's size wasn't varied for this case.", "These are calculated steps on ideal slabs, and no forecast of whether or where a film grows, even where the methods agree. A rule that we built on such steps called 22 of 50 published cases of selective deposition rightly (44%), where always saying “no selectivity” gets 25."], "on_the_full_layer": {"the_layer_alone": {"room_above_the_roomiest_site_Å": 1.1, "work_function_eV": 2.82, "dipole_e_Å": 1.8}, "binding": {"value": {"quantity": "adsorption energy of the whole precursor, which is negative where it binds", "eV": {"r²SCAN+rVV10": -1.03, "optB88-vdW": -1.0, "rev-vdW-DF2": -0.8}, "agreement": "The slab's 3 methods with dispersion agree on the sign, and span 0.23 eV, or 22% of r²SCAN+rVV10's value."}, "held_by": "bonding of its Hf to an inhibitor's O", "shortest_distances_Å": {"its Hf to an inhibitor's O": 2.2}, "height_of_its_Hf_above_the_undisturbed_layer's_highest_heavy_atom_Å": 2.5, "bader_charge_of_the_bound_molecule_e": -0.09}, "reactions": [{"sort": "scission of its Hf–Cl bond", "equation": "HfCl₄ → HfCl₃* + Cl*"}, {"sort": "an attack at the O that anchors the inhibitor, with a ligand going to the face's W", "equation": "[C₂H₃O₂]* + HfCl₄ → Cl* + [C₂H₃O₂]HfCl₃*", "outcome": "DFT converged a saddle. On the way in between the inhibitors, the potential found no hump that lay above both its own top of the reaction and a level 1.1 eV under the gas.", "doubts": ["Some of these results are doubtful; see the notes after them."], "values": [{"quantity": "energy of the saddle, from the layer and the gas apart", "eV": {"r²SCAN+rVV10": 1.82, "optB88-vdW": 1.96, "rev-vdW-DF2": 2.16}, "agreement": "The slab's 3 methods with dispersion agree on the sign, and span 0.34 eV, or 19% of r²SCAN+rVV10's value."}, {"quantity": "barrier, from the bound precursor to the saddle", "eV": {"r²SCAN+rVV10": 2.85, "optB88-vdW": 2.96, "rev-vdW-DF2": 2.96}, "agreement": "The slab's 3 methods with dispersion span 0.11 eV, or 4% of r²SCAN+rVV10's value."}, {"quantity": "reaction energy with all the products on the surface, from the layer and the gas apart", "eV": {"r²SCAN+rVV10": -1.03, "optB88-vdW": -1.11, "rev-vdW-DF2": -0.96}, "agreement": "The slab's 3 methods with dispersion agree on the sign, and span 0.15 eV, or 15% of r²SCAN+rVV10's value."}], "states": [{"state": "the reaction's top", "energy_eV": 1.82, "lengths_Å": {"Hf162–O101": 3.23, "Hf162–Cl163": 2.59, "Cl163–W64": 3.84}, "height_of_its_Hf_above_the_undisturbed_layer's_highest_heavy_atom_Å": 1.1, "bonded_neighbours_Å": {"W64": "O123 2.09, 10 W at 2.73 to 3.19", "O101": "C100 1.22", "Hf162": "O150 2.07, Cl166 2.33, Cl164 2.35, Cl165 2.39, Cl163 2.59, C149 2.84", "Cl163": "Hf162 2.59, W65 2.89"}, "bader_charges_e": {"W64": 0.36, "O101": -1.25, "Hf162": 2.49, "Cl163": -0.66}, "work_function_eV": 4.19, "dipole_e_Å": 0.69}, {"state": "the products on the surface", "energy_eV": -1.03, "lengths_Å": {"Hf162–O101": 2.0, "Hf162–Cl163": 5.93, "Cl163–W64": 4.79}, "height_of_its_Hf_above_the_undisturbed_layer's_highest_heavy_atom_Å": 2.2, "bonded_neighbours_Å": {"W64": "O123 2.08, 10 W at 2.71 to 3.19", "O101": "C100 1.32, Hf162 2.00", "Hf162": "O101 2.00, O150 2.04, Cl166 2.34, Cl164 2.40, Cl165 2.43", "Cl163": "W71 2.40, W65 2.64"}, "bader_charges_e": {"W64": 0.37, "O101": -1.27, "Hf162": 2.56, "Cl163": -0.59}, "work_function_eV": 4.24, "dipole_e_Å": 0.64}], "notes_on_the_results": {"doubts": ["Its saddle wasn't followed down to the reactants and the products.", "Its product's acid group has another O that could also bond to the Hf. That chelate wasn't searched for, and may be lower."]}}], "rates": {"celsius": [150, 250, 350], "gas_pressure_Pa": 10, "log10_collisions_with_a_site_per_second": [4.2, 4.1, 4.1], "the_whole_molecule": {"vibrations": "estimated", "entropy_of_adsorption_J_per_mol_K_at_250_C_and_1_bar": -200, "desorption": {"log10_prefactor_per_second_at_250_C": 18.3, "arrhenius_activation_energy_eV_at_250_C": {"r²SCAN+rVV10": 0.97, "rev-vdW-DF2": 0.74, "optB88-vdW": 0.94}, "log10_rate_constant_per_second": {"r²SCAN+rVV10": [6.8, 9.0, 10.5], "rev-vdW-DF2": [9.5, 11.2, 12.3], "optB88-vdW": [7.1, 9.3, 10.7], "spread": [2.7, 2.2, 1.8]}}, "log10_share_of_sites_taken_if_it_did_not_react": {"r²SCAN+rVV10": [-2.6, -4.9, -6.4], "rev-vdW-DF2": [-5.3, -7.1, -8.2], "optB88-vdW": [-2.9, -5.1, -6.6], "spread": [2.7, 2.2, 1.8]}}, "reactions": [{"equation": "HfCl₄ → HfCl₃* + Cl*"}, {"equation": "[C₂H₃O₂]* + HfCl₄ → Cl* + [C₂H₃O₂]HfCl₃*, where the inhibitor's group is in square brackets", "vibrations": "estimated", "over_its_transition_state_from_the_bound_molecule": {"log10_prefactor_per_second_at_250_C": 13.1, "log10_rate_constant_per_second": {"r²SCAN+rVV10": [-21.4, -14.8, -10.3], "rev-vdW-DF2": [-22.6, -15.8, -11.2], "optB88-vdW": [-22.7, -15.9, -11.2], "spread": [1.3, 1.1, 0.9]}}, "log10_rate_per_site_per_second_if_it_were_the_only_reaction": {"r²SCAN+rVV10": [-24.0, -19.7, -16.7], "rev-vdW-DF2": [-28.0, -22.9, -19.4], "optB88-vdW": [-25.6, -21.0, -17.8], "spread": [4.0, 3.2, 2.7]}}]}}, "on_the_layer_with_one_molecule_missing": {"the_layer_alone": {"room_above_the_roomiest_site_Å": 2.4, "work_function_eV": 2.43, "dipole_e_Å": 2.13}, "binding": {"value": {"quantity": "adsorption energy of the whole precursor, which is negative where it binds", "eV": {"r²SCAN+rVV10": -0.37, "optB88-vdW": -0.47, "rev-vdW-DF2": -0.32}, "agreement": "The slab's 3 methods with dispersion agree on the sign, and span 0.15 eV, or 41% of r²SCAN+rVV10's value."}, "held_by": "no bond or hydrogen bond, going by distances", "shortest_distances_Å": {"its Hf to an inhibitor's C": 3.82}, "height_of_its_Hf_above_the_undisturbed_layer's_highest_heavy_atom_Å": 3.8, "bader_charge_of_the_bound_molecule_e": -0.11, "notes_on_the_results": {"doubts": ["The precursor binds less strongly here than on the full layer. That layer's pose was tried here too, less the missing molecule, and did worse than there."]}}, "reactions": [{"sort": "scission of its Hf–Cl bond", "equation": "HfCl₄ → HfCl₃* + Cl*", "outcome": "DFT converged a saddle, which in the learned potential leads from the whole precursor to the products.", "doubts": ["Some of these results are doubtful; see the notes after them."], "values": [{"quantity": "energy of the saddle, from the layer and the gas apart", "eV": {"r²SCAN+rVV10": 1.46, "optB88-vdW": 1.92, "rev-vdW-DF2": 1.98}, "agreement": "The slab's 3 methods with dispersion agree on the sign, and span 0.52 eV, or 36% of r²SCAN+rVV10's value."}, {"quantity": "barrier, from the bound precursor to the saddle", "eV": {"r²SCAN+rVV10": 1.84, "optB88-vdW": 2.39, "rev-vdW-DF2": 2.3}, "agreement": "The slab's 3 methods with dispersion span 0.55 eV, or 30% of r²SCAN+rVV10's value."}, {"quantity": "that top less the same reaction's on the clean face, each from its own reactants apart, in its own cell and at its own best site, which needn't be the same one", "eV": {"r²SCAN+rVV10": 4.48, "optB88-vdW": 4.36, "rev-vdW-DF2": 4.59}, "agreement": "The slab's 3 methods with dispersion agree on the sign, and span 0.23 eV, or 5% of r²SCAN+rVV10's value."}, {"quantity": "reaction energy with all the products on the surface, from the layer and the gas apart", "eV": {"r²SCAN+rVV10": 0.37, "optB88-vdW": 0.75, "rev-vdW-DF2": 0.88}, "agreement": "The slab's 3 methods with dispersion agree on the sign, and span 0.51 eV, or 138% of r²SCAN+rVV10's value."}], "states": [{"state": "the reaction's top", "energy_eV": 1.46, "lengths_Å": {"Hf155–Cl159": 2.86, "Cl159–W80": 2.47}, "height_of_its_Hf_above_the_undisturbed_layer's_highest_heavy_atom_Å": -0.9, "bonded_neighbours_Å": {"W80": "O109 2.10, Cl159 2.47, 10 W at 2.66 to 3.24", "Hf155": "O108 2.12, O151 2.18, Cl157 2.41, Cl156 2.42, Cl158 2.45, Cl159 2.86, W75 3.54", "Cl159": "W80 2.47, W81 2.59, Hf155 2.86"}, "bader_charges_e": {"W80": 0.46, "Hf155": 2.52, "Cl159": -0.61}, "work_function_eV": 3.74, "dipole_e_Å": 1.06}, {"state": "the products on the surface", "energy_eV": 0.37, "lengths_Å": {"Hf155–Cl159": 3.33, "Cl159–W80": 2.33}, "height_of_its_Hf_above_the_undisturbed_layer's_highest_heavy_atom_Å": -1.0, "bonded_neighbours_Å": {"W80": "Cl159 2.33, 10 W at 2.70 to 3.17", "Hf155": "O151 2.17, O108 2.24, O87 2.35, Cl157 2.41, Cl158 2.45, Cl156 2.48, W76 3.47, W75 3.48", "Cl159": "W80 2.33"}, "bader_charges_e": {"W80": 0.34, "Hf155": 2.51, "Cl159": -0.58}, "work_function_eV": 3.75, "dipole_e_Å": 1.05}], "notes_on_the_results": {"doubts": ["The search moved inhibitors by up to 2.4 Å across the face, and the energies include that. No barrier to those moves was calculated, so the layer may block more than this shows."]}}, {"sort": "an attack at the O that anchors the inhibitor, with a ligand going to the face's W", "equation": "[C₂H₃O₂]* + HfCl₄ → Cl* + [C₂H₃O₂]HfCl₃*", "outcome": "DFT converged a saddle, which in the learned potential leads from the whole precursor to the products. On the way in between the inhibitors, the potential found no hump that lay above both its own top of the reaction and a level 1.1 eV under the gas.", "values": [{"quantity": "energy of the saddle, from the layer and the gas apart", "eV": {"r²SCAN+rVV10": 0.61, "optB88-vdW": 0.76, "rev-vdW-DF2": 1.03}, "agreement": "The slab's 3 methods with dispersion agree on the sign, and span 0.42 eV, or 69% of r²SCAN+rVV10's value."}, {"quantity": "barrier, from the bound precursor to the saddle", "eV": {"r²SCAN+rVV10": 0.98, "optB88-vdW": 1.23, "rev-vdW-DF2": 1.35}, "agreement": "The slab's 3 methods with dispersion span 0.37 eV, or 38% of r²SCAN+rVV10's value."}, {"quantity": "reaction energy with all the products on the surface, from the layer and the gas apart", "eV": {"r²SCAN+rVV10": 0.35, "optB88-vdW": 0.52, "rev-vdW-DF2": 0.77}, "agreement": "The slab's 3 methods with dispersion agree on the sign, and span 0.42 eV, or 120% of r²SCAN+rVV10's value."}], "states": [{"state": "the reaction's top", "energy_eV": 0.61, "lengths_Å": {"Hf155–O87": 2.19, "Hf155–Cl156": 2.67, "Cl156–W72": 3.76, "O87–W72": 3.1}, "height_of_its_Hf_above_the_undisturbed_layer's_highest_heavy_atom_Å": 0.5, "bonded_neighbours_Å": {"W72": "10 W at 2.65 to 3.21", "O87": "C86 1.27, Hf155 2.19", "Hf155": "O94 2.06, O87 2.19, Cl158 2.38, Cl157 2.38, Cl159 2.41, Cl156 2.67", "Cl156": "W73 2.55, Hf155 2.67"}, "bader_charges_e": {"W72": 0.08, "O87": -1.27, "Hf155": 2.56, "Cl156": -0.67}, "work_function_eV": 4.1, "dipole_e_Å": 0.76}, {"state": "the products on the surface", "energy_eV": 0.35, "lengths_Å": {"Hf155–O87": 2.03, "Hf155–Cl156": 2.86, "Cl156–W72": 2.59, "O87–W72": 4.14}, "height_of_its_Hf_above_the_undisturbed_layer's_highest_heavy_atom_Å": 0.7, "bonded_neighbours_Å": {"W72": "Cl156 2.59, 10 W at 2.67 to 3.21", "O87": "C86 1.29, Hf155 2.03", "Hf155": "O87 2.03, O94 2.05, Cl157 2.35, Cl158 2.37, Cl159 2.42, Cl156 2.86", "Cl156": "W72 2.59, W73 2.68, Hf155 2.86"}, "bader_charges_e": {"W72": 0.18, "O87": -1.26, "Hf155": 2.57, "Cl156": -0.68}, "work_function_eV": 3.94, "dipole_e_Å": 0.9}], "positions_Å": {"the reaction's top": "W72 7.73 0.55 12.62; W73 7.51 3.27 12.72; C86 6.08 -0.54 15.67; O87 7.11 0.21 15.64; O94 5.21 1.64 16.79; Hf155 7.20 1.57 17.36; Cl156 7.50 3.20 15.27; Cl157 6.32 0.72 19.40; Cl158 9.24 0.44 17.81; Cl159 7.53 3.70 18.43"}}], "rates": {"celsius": [150, 250, 350], "gas_pressure_Pa": 10, "log10_collisions_with_a_site_per_second": [4.2, 4.1, 4.1], "the_whole_molecule": {"vibrations": "estimated", "entropy_of_adsorption_J_per_mol_K_at_250_C_and_1_bar": -164, "desorption": {"log10_rate_constant_per_second": {"r²SCAN+rVV10": ["at once", "at once", "at once"], "rev-vdW-DF2": ["at once", "at once", "at once"], "optB88-vdW": [12.2, 13.0, "at once"]}}, "log10_share_of_sites_taken_if_it_did_not_react": {"r²SCAN+rVV10": [-9.2, -9.9, -10.3], "rev-vdW-DF2": [-9.8, -10.3, -10.7], "optB88-vdW": [-8.0, -8.9, -9.5], "spread": [1.8, 1.4, 1.2]}}, "reactions": [{"equation": "HfCl₄ → HfCl₃* + Cl*", "note": "By r²SCAN+rVV10 at 250 °C its product mostly falls back, so its rate rests on the assumed further step, and would be higher if that is quicker, as when its parts move apart on the metal or one of them desorbs.", "vibrations": "from the clean face and estimated", "over_its_transition_state_from_the_bound_molecule": {"log10_prefactor_per_second_at_250_C": 11.3, "log10_rate_constant_per_second": {"r²SCAN+rVV10": [-10.5, -6.4, -3.5], "rev-vdW-DF2": [-16.0, -10.8, -7.3], "optB88-vdW": [-17.1, -11.7, -8.0], "spread": [6.6, 5.3, 4.5]}}, "log10_rate_per_site_per_second_if_it_were_the_only_reaction": {"r²SCAN+rVV10": [-19.8, -18.3, -17.6], "rev-vdW-DF2": [-26.0, -23.2, -21.7], "optB88-vdW": [-25.2, -21.9, -20.6], "spread": [6.2, 4.9, 4.1]}}, {"equation": "[C₂H₃O₂]* + HfCl₄ → Cl* + [C₂H₃O₂]HfCl₃*, where the inhibitor's group is in square brackets", "note": "By r²SCAN+rVV10 at 150 °C its product mostly falls back, so its rate rests on the assumed further step, and would be higher if that is quicker.", "vibrations": "estimated", "over_its_transition_state_from_the_bound_molecule": {"log10_prefactor_per_second_at_250_C": 11.3, "arrhenius_activation_energy_eV_at_250_C": {"r²SCAN+rVV10": 0.97, "rev-vdW-DF2": 1.34, "optB88-vdW": 1.23}, "log10_rate_constant_per_second": {"r²SCAN+rVV10": [-0.3, 1.9, 3.4], "rev-vdW-DF2": [-4.7, -1.7, 0.4], "optB88-vdW": [-3.3, -0.5, 1.4], "spread": [4.4, 3.6, 3.0]}}, "log10_reverse_rate_constant_per_second": {"r²SCAN+rVV10": [9.5, 10.1, 10.5], "rev-vdW-DF2": [9.6, 10.2, 10.6], "optB88-vdW": [9.8, 10.3, 10.7], "spread": [0.3, 0.2, 0.2]}, "log10_rate_of_first_reaching_its_product_per_site_per_second": {"r²SCAN+rVV10": [-9.5, -8.0, -6.9], "rev-vdW-DF2": [-14.5, -12.0, -10.3], "optB88-vdW": [-11.4, -9.4, -8.1], "spread": [5.0, 4.0, 3.4]}, "log10_rate_per_site_per_second_if_it_were_the_only_reaction": {"r²SCAN+rVV10": [-19.0, -18.1, -17.4], "rev-vdW-DF2": [-24.1, -22.2, -20.8], "optB88-vdW": [-21.1, -19.8, -18.8], "spread": [5.1, 4.1, 3.4]}}]}}, "run_times": ["annealing of the layer with the learned potential PET-MAD and D3(BJ), 2 runs (154 to 161 atoms): 414 to 1,145 s each on 16 vCPUs (AMD EPYC).", "search for the precursor's poses on the layer with the learned potential PET-MAD and D3(BJ), 2 runs (159 to 166 atoms): 589 to 689 s each on 16 vCPUs (AMD EPYC).", "search for the precursor's reaction in the layer with the learned potential PET-MAD and D3(BJ), 4 runs (159 to 166 atoms): 1,791 to 3,005 s each on 16 vCPUs (AMD EPYC, Intel Xeon).", "r²SCAN+rVV10 relaxation of a molecule in the DFT code, with the learned potential PET-MAD choosing the steps (5 atoms): 19 s on 8 vCPUs (AMD EPYC).", "r²SCAN+rVV10 single point of a molecule in the DFT code, with a search for lower electronic states (5 atoms): 35 s on 8 vCPUs (AMD EPYC).", "r²SCAN+rVV10 relaxation, with the learned potential PET-MAD choosing the steps, 18 runs (154 to 166 atoms): 95 to 1,605 s each on 16 vCPUs (AMD EPYC, Intel Xeon).", "anneals by molecular dynamics, and relaxations with a learned potential, and not DFT, 11 runs (159 to 166 atoms): 132 to 185 s each on one shared H100.", "r²SCAN+rVV10 single point, with a search for lower electronic states, 14 runs (154 to 166 atoms): 1,199 to 4,179 s each on 16 vCPUs (AMD EPYC, Intel Xeon).", "r²SCAN+rVV10 search for a saddle in the DFT code, with the learned potential PET-MAD choosing the steps, 5 runs (159 to 166 atoms): 429 to 3,910 s each on 16 vCPUs (AMD EPYC, Intel Xeon).", "r²SCAN+rVV10 held relaxation, with the learned potential PET-MAD choosing the steps (166 atoms): 748 s on 16 vCPUs (Intel Xeon).", "rev-vdW-DF2 single point, with a search for lower electronic states, 13 runs (154 to 166 atoms): 583 to 3,765 s each on 16 vCPUs (AMD EPYC, Intel Xeon).", "optB88-vdW single point, with a search for lower electronic states, 13 runs (154 to 166 atoms): 743 to 3,626 s each on 16 vCPUs (AMD EPYC, Intel Xeon).", "rev-vdW-DF2 single point of a molecule in the DFT code, with a search for lower electronic states (5 atoms): 25 s on 8 vCPUs (AMD EPYC).", "optB88-vdW single point of a molecule in the DFT code, with a search for lower electronic states (5 atoms): 25 s on 8 vCPUs (AMD EPYC)."]}